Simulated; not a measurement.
{"material": "amorphous Si₆₆Y₂₈Mg₆ oxynitride with 42% N", "family": "silicate glasses and oxynitrides", "design": {"base": "Si", "second": "Mg", "second_percent": 6, "third": "Y", "third_percent": 28, "fourth": null, "fourth_percent": 0, "nitrogen": 42}, "nominal_atomic_percent": {"Mg": 2.41, "N": 25.12, "O": 34.68, "Si": 26.53, "Y": 11.26}, "method": "The learned potential PET-MAD-S 1.6 cooled 6 melts of about 101 atoms (starting temperature 3700 to 4100 K) at 81 to 91 K/ps, with its pressure corrected to DFT's, to 45% of their starting temperature, and then to 300 K in a few ps. r²SCAN+rVV10 then relaxed each glass's atoms and volume at 0 K. Springs kept the hot anions from pairing. So fast a quench leaves more disorder than a real glass has, and the composition may really crystallise or unmix. VASP then calculated the cells in r²SCAN+rVV10 at one k-point, without spin. A cell counts as relaxed if no force is over 0.15 eV/Å. A learned potential proposes how the ions follow a strain or a field, and directions in which it slides are pinned. That can leave one cell's modulus a fifth too high. The moduli are Voigt's averages, an upper bound. Neighbours are counted within 1.32 times the cation's usual distance to its three nearest anions, and their means are over the cations. The mean bond length averages each kind of bond's median. The formation energy is from the elements' crystals and molecules, whose runs had their own cutoff and k-meshes, with no correction. The electrons' responses are plain r²SCAN's. The spectrum is of independent electrons on a finer mesh, with the empty bands raised by HSE06's shift. Tauc's line is fitted where α is 30,000 to 200,000 per cm, and no gap is given where it ends well below the cells' lowest transitions. The index is at 633 nm, from ε∞ in a finite field, with that spectrum's dispersion.", "check_against_measurements": {"summary": "Against measurements on dense films and bulk glasses of oxides and oxynitrides, this method's mean error, and its root-mean-square error in a change, were: density 1% low and 5% (45 cases); Young's modulus 18% low and 21% (29 cases); index 1% high and 3% (34 cases); dielectric constant κ 3% low and 37% (76 cases); Tauc gap 13% low and 23% (31 cases, and 1 with no value). Over amorphous materials of all sorts, they were 1% high and 2% for 50 bond lengths, and 1% high and 13% for 53 coordination numbers. No formation energy or thermal conductivity was compared.", "properties": {"density": {"bar": "met", "least_change_taken_as_resolved": "12%"}, "Young's modulus": {"bar": "missed, with an error in a change of 21% (23% among films), against a bar of 11% and 64% for predicting no change", "least_change_taken_as_resolved": "26%"}, "refractive index": {"bar": "missed, with an error in a change of 4.1% among films, against a bar of 3.5% and 19% for predicting no change", "least_change_taken_as_resolved": "7%"}, "dielectric constant κ": {"bar": "missed, with an error in a change of 37% (45% among films), against a bar of 15% and 90% for predicting no change", "least_change_taken_as_resolved": "45%"}, "Tauc gap": {"bar": "missed, with an error in a change of 23%, against a bar of 9% and 39% for predicting no change", "least_change_taken_as_resolved": "26%"}, "mean bond length": {"bar": "missed, with an error in a change of 2.7% among films, against a bar of 2% and 22% for predicting no change", "least_change_taken_as_resolved": "4%"}, "mean coordination number": {"bar": "missed, with an error in a change of 13% (15% among films), against a bar of 10% and 69% for predicting no change", "least_change_taken_as_resolved": "17%"}}}, "density_g_per_cm3": {"mean": 3.595, "standard_error": 0.032, "cells": 6}, "youngs_modulus_gpa": {"mean": 132.63, "standard_error": 5.031, "cells": 6}, "refractive_index": {"mean": 1.889, "standard_error": 0.01, "cells": 4}, "static_dielectric_constant": {"mean": 11.098, "standard_error": 0.227, "cells": 4}, "tauc_gap_ev": {"mean": 4.616, "standard_error": 0.151, "cells": 4}, "mean_coordination": {"mean": 4.761, "standard_error": 0.048, "cells": 6}, "mean_bond_length_angstrom": {"mean": 1.969, "standard_error": 0.008, "cells": 6}, "formation_energy_ev_per_atom": {"mean": -2.392, "standard_error": 0.008, "cells": 6}, "reuss_lower_bound_on_youngs_modulus_gpa": 118.478, "neighbours": {"Mg": {"N": {"number": 2.143, "median_distance_angstrom": 2.143}, "O": {"number": 2.5, "median_distance_angstrom": 2.041}}, "N": {"Mg": {"number": 0.197, "median_distance_angstrom": 2.143}, "Si": {"number": 2.257, "median_distance_angstrom": 1.715}, "Y": {"number": 1.02, "median_distance_angstrom": 2.411}}, "O": {"Mg": {"number": 0.167, "median_distance_angstrom": 2.041}, "Si": {"number": 1.452, "median_distance_angstrom": 1.656}, "Y": {"number": 1.376, "median_distance_angstrom": 2.338}}, "Si": {"N": {"number": 2.13, "median_distance_angstrom": 1.715}, "O": {"number": 1.894, "median_distance_angstrom": 1.656}}, "Y": {"N": {"number": 2.279, "median_distance_angstrom": 2.411}, "O": {"number": 4.25, "median_distance_angstrom": 2.338}}}, "spectrum": {"note": "Near and below the gap it includes the defect states that so fast a quench leaves.", "photon_energy_ev": [3.6, 4.1, 4.6, 5.1, 5.6, 6.1, 6.6, 7.1, 7.6], "epsilon_2": [0.0, 0.0, 0.025, 0.157, 0.402, 0.738, 1.269, 2.002, 2.466]}, "notes_on_the_results": {"remarks": ["HSE06's highest filled and lowest empty levels at Γ, which may be a defect's, lie 4.60, 4.19, 4.27, 4.27 eV apart in the cells. It puts the six levels on each side of the gap 0.97 eV further apart, on average, than r²SCAN does.", "Tauc's line is fitted to the cells' mean r²SCAN spectrum of independent electrons, raised by that much, where α is 30,000 to 200,000 cm⁻¹. α first reaches 10,000 cm⁻¹ at 4.85 eV and 100,000 cm⁻¹ at 6.10 eV.", "The cells' own indices are 1.894, 1.901, 1.900, 1.858, and those cells' mean density is 3.596 g/cm³."]}, "run_times": ["melt and quench on the learned potential PET-MAD-S 1.6 (with VASP's single points, to correct its pressure), 6 runs (99 to 102 atoms): 5,147 to 6,900 s each on 4 vCPUs (AMD EPYC).", "r²SCAN+rVV10 relaxation in VASP, 6 runs (99 to 102 atoms): 268 to 703 s each on 16 vCPUs (AMD EPYC).", "r²SCAN response to a field in VASP, 4 runs (99 to 102 atoms): 1,062 to 1,770 s each on 16 vCPUs (AMD EPYC).", "r²SCAN+rVV10 force constants in VASP, 4 runs (99 to 102 atoms): 435 to 905 s each on 16 vCPUs (AMD EPYC, Intel Xeon).", "r²SCAN+rVV10 elastic constants in VASP, 6 runs (99 to 102 atoms): 643 to 1,547 s each on 16 vCPUs (AMD EPYC, Intel Xeon).", "HSE06 levels in VASP, 4 runs (99 to 102 atoms): 127 to 332 s each on 16 vCPUs (AMD EPYC, Intel Xeon).", "r²SCAN optical spectrum in VASP, 4 runs (99 to 102 atoms): 561 to 743 s each on 16 vCPUs (AMD EPYC)."]}